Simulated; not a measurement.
{"formula": "SrClF", "space_group": "P4/nmm", "property": "point defect", "of": {"defect": "O on Cl's site"}, "method": {"name": "r²SCAN supercell at one k-point, searched from several starting structures in PBEsol, corrected for its size, and set against HSE06's band edges", "program": "VASP 6.6.1, with our DFT code for the band edges and the permittivity, and pydefect 0.10.1 for the correction", "known_error": "Twenty-four acceptors' levels were 0.26 eV from measured ones on average, and mostly too deep; formation energies were 0.5 eV off for Schottky and Frenkel pairs, nearly all in halides, and a like calculation of neutral oxygen vacancies was 0.8 eV off."}, "notes": ["Only the nearest neighbours are listed, so longer bonds may be left out.", "The remaining notes are on the crystal's structure and ground state.", "The gap of a halide in r²SCAN is typically 25 to 35% too narrow, by our tests."], "caution": "Some of these results are doubtful; see the notes after them.", "structure": {"origin_choice": 2, "cell": {"a": 4.124, "c": 6.98}, "sites": [["Sr", "2c", 0.25, 0.25, 0.2002], ["Cl", "2c", 0.25, 0.25, 0.6453], ["F", "2a", 0.75, 0.25, 0]], "relaxed_in": "r²SCAN", "starting_structure": "a measured one from the Crystallography Open Database"}, "values": {"stable_charges": null, "transition_levels": null, "formation_energy_with_fermi_level_at_valence_band_top_eV": null, "formation_energy_with_fermi_level_in_mid_gap_eV": null}, "ground_state": {"method": "r²SCAN", "program": "our DFT code", "energy_above_hull_meV_per_atom": 0, "magnetic_order": "none"}, "notes_on_the_results": {"notes": ["Charges from +3 to −1 were calculated, in a supercell of 48 atoms whose images lie 10.8 Å apart. There, at one mean-value k-point, away from Γ, VASP relaxed 17 defect structures with PBEsol, and then, with r²SCAN, the best at each charge that the defect held. A relaxation stops, often at its first step in the second functional, once it is predicted to gain under 4 meV more in the first or 8 meV in the second, and that gain is counted. One that runs out of steps may have up to 50 meV left. The size correction (after Kumagai and Oba) uses a static permittivity of 8.1.", "The band edges are HSE06's, by our DFT code, 7.4 eV apart. Aligned by the mean electrostatic potential, HSE06's valence-band top lies 0.60 eV below r²SCAN's, and its conduction-band bottom 0.26 eV above r²SCAN's, whose gap is 6.51 eV with the supercell's settings. Unless it is said below, a deep level stays put while those edges move, so its depth changes by that edge's shift.", "The defect's levels aren't settled, since at a charge of +1 a run didn't finish or didn't settle.", "The study goes on without counting those runs of the defect, so none of the numbers below is settled. As the Fermi level rises through the gap, the defect's charge goes from +2 to +1, then 0, then −1. (+2/+1) lies 0.41 eV above the valence-band top and 6.95 eV below the conduction-band bottom. (+1/0) lies 1.98 eV above the valence-band top and 5.38 eV below the conduction-band bottom. (0/−1) lies 3.52 eV above the valence-band top and 3.84 eV below the conduction-band bottom. A missing state could only deepen the acceptor level.", "At a charge of −1, it has 3 Sr at 2.49 Å, 3 F at 3.09 to 3.30 Å and 4 Cl at 3.41 to 3.75 Å, where Cl had 5 Sr at 3.11 Å, 4 F at 3.22 Å and 4 Cl at 3.55 Å (of which 2 Sr are now 3.38 Å away and 1 F is now 3.53 Å away), and lies 0.4 Å off the site. At a charge of 0, with one unpaired electron and 95% of the atoms' spin on one O, it has 4 Sr at 2.79 to 2.98 Å, 4 F at 2.85 to 2.99 Å and 2 Cl at 3.68 Å, where Cl had 5 Sr at 3.11 Å, 4 F at 3.22 Å and 4 Cl at 3.55 Å (of which 1 Sr is now 3.68 Å away and 2 Cl are now 3.79 Å away), and lies 0.5 Å off the site. At a charge of +1, it has 3 Cl at 1.68 to 3.39 Å and 2 Sr at 2.56 to 2.66 Å, where Cl had 5 Sr at 3.11 Å, 4 F at 3.22 Å and 4 Cl at 3.55 Å (of which 3 Sr are now 3.83 to 4.81 Å away, 1 Cl is now 4.28 Å away and 4 F are now 3.57 to 4.47 Å away), and lies 1.6 Å off the site. At a charge of +2, with one unpaired electron and 52% of the atoms' spin on one O, it has 3 Cl at 1.60 to 3.18 Å and 2 Sr at 2.59 to 3.12 Å, where Cl had 5 Sr at 3.11 Å, 4 F at 3.22 Å and 4 Cl at 3.55 Å (of which 3 Sr are now 3.84 to 4.75 Å away, 1 Cl is now 4.06 Å away and 4 F are now 3.83 to 4.61 Å away), and lies 1.6 Å off the site.", "Formation energy, not settled: 1.39 eV with the Fermi level in mid-gap (−0.84 eV at the valence-band top and −2.29 eV at the conduction-band bottom), under the conditions of growth that favour the defect most, with chemical potentials, counted from the elements at 0 K, of −1.10 eV for O and −2.04 eV for Cl, in equilibrium with O₂ gas at 1000 K and 1 bar, solid SrF₂ from the Materials Project and solid SrO from the Materials Project. Where the energy is below zero, the defect would form until it had moved the Fermi level.", "At a charge of 0 the defect can capture an electron from the conduction-band bottom, which frees 3.84 eV. Its luminescence isn't settled, since its levels aren't, so these numbers are only for information. The atoms then move, by 8.6 amu^½ Å in mass-weighted distance, and give 1.51 eV to phonons, so the emission peaks at 2.33 eV. Of that relaxation, 0.56 eV is the correction for the cell's size, mostly for the ions' polarisation beyond it. The motion and its forces are only those within the cell. By the forces that set off that motion, the phonons' mean energy is 24 meV, and so the Huang–Rhys factor is 62. That makes the band 0.45 eV wide at half its height in the cold, and 0.68 eV at 300 K. The two states' parabolas cross 0.90 eV up, which is the classical barrier to capture without light. Any error in HSE06's gap passes into these energies.", "At a charge of +1 at least one starting structure didn't settle, or rearranged the whole cell, and is left out."]}, "run_times": {"this_property": ["Our DFT code, r²SCAN single point (6 atoms, 72 k-points): 8 s on 4 vCPUs (Intel Xeon).", "Our DFT code, HSE06 single point (6 atoms, 75 k-points): 8 s on 16 vCPUs (Intel Xeon).", "Our DFT code, r²SCAN single point with band energies (6 atoms, 245 k-points, bands at 4 k-points): 9 s on 4 vCPUs (Intel Xeon).", "Our DFT code, r²SCAN DFPT Γ-point phonons, permittivity and Born charges with their ground state (6 atoms, 72 k-points, further k-points of its own for the field's response): 15 s on 4 vCPUs (AMD EPYC).", "pydefect, finite-size charge corrections, 18 runs: 2 to 3 s each on 4 vCPUs (AMD EPYC), summing to 49 s.", "Its runs, timed or not, include those on the perfect crystal, and any on an element, but not those behind its hull of competing phases."]}}